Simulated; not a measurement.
{"series": "Responses to fields and strains: AlN with n La on cation sites, in a cell of 48 formula units, with the dopants confined to every second basal plane, stress-free", "what_changes": "the number n", "about": "These values are gathered from the members' own records, and the series may have further members that aren't given here. A pair of members is compared in the methods that have both. The methods disagree on it if two put it in opposite orders, each by more than any stated margin, and it's otherwise too close to tell if one is within that margin. Signs are counted likewise. A percentage is null where the mean size is within the margin. Agreement between methods doesn't show that they're right.", "quantities": [{"quantity": "the wurtzite phase's static permittivity along c", "methods_and_checks": ["DFT, for one domain at 0 K, from structures that the learned potential PET-MAD proposed. Each functional has its own relaxations. Against measurements, the static permittivity of stress-free cells in r²SCAN+rVV10 had errors of −35 to +15% (9 values) in AlN and its alloys."], "members": [{"member": "n = 0 (Al48N48)", "r²SCAN+rVV10": 9.15, "r²SCAN": 9.17, "PBEsol": 9.79, "LDA": 9.53, "HSE06": 9.15}, {"member": "n = 4 (Al44La4N48)", "r²SCAN+rVV10": 10.53, "r²SCAN": 10.57, "PBEsol": 11.29, "LDA": 11.03, "HSE06": 10.41}, {"member": "n = 8 (Al40La8N48)", "r²SCAN+rVV10": 11.61, "r²SCAN": 11.65, "PBEsol": 12.46, "LDA": 12.21, "HSE06": 11.36}, {"member": "n = 12 (Al36La12N48)", "r²SCAN+rVV10": 12.66, "r²SCAN": 12.8, "PBEsol": 13.46, "LDA": 13.21, "HSE06": 12.33}], "agreement": {"margin": 0.05, "all methods": {"on_each_member's_sign": {"agree": 4, "disagree": 0}, "on_each_pair's_order": {"agree": 6, "disagree": 0}}, "r²SCAN against r²SCAN+rVV10": {"on_each_member's_sign": {"agree": 4, "disagree": 0}, "on_each_pair's_order": {"agree": 6, "disagree": 0}, "mean_difference": 0.06, "mean_absolute_difference_as_percent_of_the_mean_size": 0.5, "mean_absolute_difference_in_changes_between_members_as_percent_of_their_mean_size": 3.1}, "PBEsol against r²SCAN+rVV10": {"on_each_member's_sign": {"agree": 4, "disagree": 0}, "on_each_pair's_order": {"agree": 6, "disagree": 0}, "mean_difference": 0.763, "mean_absolute_difference_as_percent_of_the_mean_size": 6.9, "mean_absolute_difference_in_changes_between_members_as_percent_of_their_mean_size": 5.8}, "LDA against r²SCAN+rVV10": {"on_each_member's_sign": {"agree": 4, "disagree": 0}, "on_each_pair's_order": {"agree": 6, "disagree": 0}, "mean_difference": 0.508, "mean_absolute_difference_as_percent_of_the_mean_size": 4.6, "mean_absolute_difference_in_changes_between_members_as_percent_of_their_mean_size": 6.1}, "HSE06 against r²SCAN+rVV10": {"on_each_member's_sign": {"agree": 4, "disagree": 0}, "on_each_pair's_order": {"agree": 6, "disagree": 0}, "mean_difference": -0.175, "mean_absolute_difference_as_percent_of_the_mean_size": 1.6, "mean_absolute_difference_in_changes_between_members_as_percent_of_their_mean_size": 9.6}}}, {"quantity": "the wurtzite phase's e33, in C/m²", "methods_and_checks": ["DFT, for one domain at 0 K, from structures that the learned potential PET-MAD proposed. Each functional has its own relaxations. Against measurements, the constants e of stress-free cells in r²SCAN+rVV10 had errors of −13 to +24% (14 values) in AlN and its alloys."], "members": [{"member": "n = 0 (Al48N48)", "r²SCAN+rVV10": 1.51, "r²SCAN": 1.46, "PBEsol": 1.59, "LDA": 1.64, "HSE06": 1.53}, {"member": "n = 4 (Al44La4N48)", "r²SCAN+rVV10": 1.27, "r²SCAN": 1.22, "PBEsol": 1.38, "LDA": 1.43, "HSE06": 1.29}, {"member": "n = 8 (Al40La8N48)", "r²SCAN+rVV10": 1.11, "r²SCAN": 1.06, "PBEsol": 1.25, "LDA": 1.29, "HSE06": 1.13}, {"member": "n = 12 (Al36La12N48)", "r²SCAN+rVV10": 0.68, "r²SCAN": 0.59, "PBEsol": 0.89, "LDA": 0.93, "HSE06": 0.7}], "agreement": {"margin": 0.015, "all methods": {"on_each_member's_sign": {"agree": 4, "disagree": 0}, "on_each_pair's_order": {"agree": 6, "disagree": 0}}, "r²SCAN against r²SCAN+rVV10": {"on_each_member's_sign": {"agree": 4, "disagree": 0}, "on_each_pair's_order": {"agree": 6, "disagree": 0}, "mean_difference": -0.06, "mean_absolute_difference_as_percent_of_the_mean_size": 5.3, "mean_absolute_difference_in_changes_between_members_as_percent_of_their_mean_size": 4.5}, "PBEsol against r²SCAN+rVV10": {"on_each_member's_sign": {"agree": 4, "disagree": 0}, "on_each_pair's_order": {"agree": 6, "disagree": 0}, "mean_difference": 0.135, "mean_absolute_difference_as_percent_of_the_mean_size": 11.8, "mean_absolute_difference_in_changes_between_members_as_percent_of_their_mean_size": 15.8}, "LDA against r²SCAN+rVV10": {"on_each_member's_sign": {"agree": 4, "disagree": 0}, "on_each_pair's_order": {"agree": 6, "disagree": 0}, "mean_difference": 0.18, "mean_absolute_difference_as_percent_of_the_mean_size": 15.8, "mean_absolute_difference_in_changes_between_members_as_percent_of_their_mean_size": 14.3}, "HSE06 against r²SCAN+rVV10": {"on_each_member's_sign": {"agree": 4, "disagree": 0}, "on_each_pair's_order": {"agree": 6, "disagree": 0}, "mean_difference": 0.02, "mean_absolute_difference_as_percent_of_the_mean_size": 1.8, "mean_absolute_difference_in_changes_between_members_as_percent_of_their_mean_size": 0.0}}}, {"quantity": "the wurtzite phase's d33 with its plane clamped, in pm/V", "methods_and_checks": ["DFT, for one domain at 0 K, from structures that the learned potential PET-MAD proposed. Each functional has its own relaxations. Against measurements, the constants d of stress-free cells in r²SCAN+rVV10 had errors of −22 to +28% (9 values) in AlN and its alloys."], "members": [{"member": "n = 0 (Al48N48)", "r²SCAN+rVV10": 3.92, "r²SCAN": 3.81, "PBEsol": 4.48, "LDA": 4.43, "HSE06": 4.02}, {"member": "n = 4 (Al44La4N48)", "r²SCAN+rVV10": 3.5, "r²SCAN": 3.38, "PBEsol": 4.13, "LDA": 4.09, "HSE06": 3.6}, {"member": "n = 8 (Al40La8N48)", "r²SCAN+rVV10": 3.48, "r²SCAN": 3.34, "PBEsol": 4.24, "LDA": 4.19, "HSE06": 3.57}, {"member": "n = 12 (Al36La12N48)", "r²SCAN+rVV10": 2.47, "r²SCAN": 2.18, "PBEsol": 3.45, "LDA": 3.44, "HSE06": 2.55}], "agreement": {"margin": 0.05, "all methods": {"on_each_member's_sign": {"agree": 4, "disagree": 0}, "on_each_pair's_order": {"agree": 5, "disagree": 0, "too_close_to_tell": 1}}, "r²SCAN against r²SCAN+rVV10": {"on_each_member's_sign": {"agree": 4, "disagree": 0}, "on_each_pair's_order": {"agree": 5, "disagree": 0, "too_close_to_tell": 1}, "mean_difference": -0.165, "mean_absolute_difference_as_percent_of_the_mean_size": 4.9, "mean_absolute_difference_in_changes_between_members_as_percent_of_their_mean_size": 12.8}, "PBEsol against r²SCAN+rVV10": {"on_each_member's_sign": {"agree": 4, "disagree": 0}, "on_each_pair's_order": {"agree": 5, "disagree": 0, "too_close_to_tell": 1}, "mean_difference": 0.733, "mean_absolute_difference_as_percent_of_the_mean_size": 21.9, "mean_absolute_difference_in_changes_between_members_as_percent_of_their_mean_size": 31.8}, "LDA against r²SCAN+rVV10": {"on_each_member's_sign": {"agree": 4, "disagree": 0}, "on_each_pair's_order": {"agree": 5, "disagree": 0, "too_close_to_tell": 1}, "mean_difference": 0.695, "mean_absolute_difference_as_percent_of_the_mean_size": 20.8, "mean_absolute_difference_in_changes_between_members_as_percent_of_their_mean_size": 34.3}, "HSE06 against r²SCAN+rVV10": {"on_each_member's_sign": {"agree": 4, "disagree": 0}, "on_each_pair's_order": {"agree": 5, "disagree": 0, "too_close_to_tell": 1}, "mean_difference": 0.0925, "mean_absolute_difference_as_percent_of_the_mean_size": 2.8, "mean_absolute_difference_in_changes_between_members_as_percent_of_their_mean_size": 1.6}}}, {"quantity": "the wurtzite phase's thickness coupling kt², in %", "methods_and_checks": ["DFT, for one domain at 0 K, from structures that the learned potential PET-MAD proposed. Each functional has its own relaxations. Against measurements, the coupling of stress-free cells in r²SCAN+rVV10 had errors of −4 to +94% (7 values) in AlN and its alloys."], "members": [{"member": "n = 0 (Al48N48)", "r²SCAN+rVV10": 6.8, "r²SCAN": 6.4, "PBEsol": 7.6, "LDA": 7.9, "HSE06": 7.1}, {"member": "n = 4 (Al44La4N48)", "r²SCAN+rVV10": 4.5, "r²SCAN": 4.2, "PBEsol": 5.4, "LDA": 5.6, "HSE06": 4.8}, {"member": "n = 8 (Al40La8N48)", "r²SCAN+rVV10": 3.6, "r²SCAN": 3.3, "PBEsol": 4.6, "LDA": 4.8, "HSE06": 3.9}, {"member": "n = 12 (Al36La12N48)", "r²SCAN+rVV10": 1.5, "r²SCAN": 1.1, "PBEsol": 2.5, "LDA": 2.7, "HSE06": 1.6}], "agreement": {"margin": 0.15, "all methods": {"on_each_member's_sign": {"agree": 4, "disagree": 0}, "on_each_pair's_order": {"agree": 6, "disagree": 0}}, "r²SCAN against r²SCAN+rVV10": {"on_each_member's_sign": {"agree": 4, "disagree": 0}, "on_each_pair's_order": {"agree": 6, "disagree": 0}, "mean_difference": -0.35, "mean_absolute_difference_as_percent_of_the_mean_size": 8.5, "mean_absolute_difference_in_changes_between_members_as_percent_of_their_mean_size": 2.4}, "PBEsol against r²SCAN+rVV10": {"on_each_member's_sign": {"agree": 4, "disagree": 0}, "on_each_pair's_order": {"agree": 6, "disagree": 0}, "mean_difference": 0.925, "mean_absolute_difference_as_percent_of_the_mean_size": 22.6, "mean_absolute_difference_in_changes_between_members_as_percent_of_their_mean_size": 4.2}, "LDA against r²SCAN+rVV10": {"on_each_member's_sign": {"agree": 4, "disagree": 0}, "on_each_pair's_order": {"agree": 6, "disagree": 0}, "mean_difference": 1.15, "mean_absolute_difference_as_percent_of_the_mean_size": 28.0, "mean_absolute_difference_in_changes_between_members_as_percent_of_their_mean_size": 2.4}, "HSE06 against r²SCAN+rVV10": {"on_each_member's_sign": {"agree": 4, "disagree": 0}, "on_each_pair's_order": {"agree": 6, "disagree": 0}, "mean_difference": 0.25, "mean_absolute_difference_as_percent_of_the_mean_size": 6.1, "mean_absolute_difference_in_changes_between_members_as_percent_of_their_mean_size": 3.6}}}, {"quantity": "the wurtzite phase's C33, in GPa", "methods_and_checks": ["DFT, for one domain at 0 K, from structures that the learned potential PET-MAD proposed. Each functional has its own relaxations. Against measurements, the stiffness of stress-free cells in r²SCAN+rVV10 had errors of −16 to +14% (19 values) in AlN and its alloys."], "members": [{"member": "n = 0 (Al48N48)", "r²SCAN+rVV10": 384.0, "r²SCAN": 384.0, "PBEsol": 354.0, "LDA": 371.0, "HSE06": 381.0}, {"member": "n = 4 (Al44La4N48)", "r²SCAN+rVV10": 362.0, "r²SCAN": 360.0, "PBEsol": 333.0, "LDA": 350.0, "HSE06": 359.0}, {"member": "n = 8 (Al40La8N48)", "r²SCAN+rVV10": 319.0, "r²SCAN": 317.0, "PBEsol": 294.0, "LDA": 309.0, "HSE06": 316.0}, {"member": "n = 12 (Al36La12N48)", "r²SCAN+rVV10": 275.0, "r²SCAN": 271.0, "PBEsol": 259.0, "LDA": 271.0, "HSE06": 274.0}], "agreement": {"margin": 1.5, "all methods": {"on_each_member's_sign": {"agree": 4, "disagree": 0}, "on_each_pair's_order": {"agree": 6, "disagree": 0}}, "r²SCAN against r²SCAN+rVV10": {"on_each_member's_sign": {"agree": 4, "disagree": 0}, "on_each_pair's_order": {"agree": 6, "disagree": 0}, "mean_difference": -2.0, "mean_absolute_difference_as_percent_of_the_mean_size": 0.6, "mean_absolute_difference_in_changes_between_members_as_percent_of_their_mean_size": 3.2}, "PBEsol against r²SCAN+rVV10": {"on_each_member's_sign": {"agree": 4, "disagree": 0}, "on_each_pair's_order": {"agree": 6, "disagree": 0}, "mean_difference": -25.0, "mean_absolute_difference_as_percent_of_the_mean_size": 7.5, "mean_absolute_difference_in_changes_between_members_as_percent_of_their_mean_size": 12.4}, "LDA against r²SCAN+rVV10": {"on_each_member's_sign": {"agree": 4, "disagree": 0}, "on_each_pair's_order": {"agree": 6, "disagree": 0}, "mean_difference": -9.75, "mean_absolute_difference_as_percent_of_the_mean_size": 2.9, "mean_absolute_difference_in_changes_between_members_as_percent_of_their_mean_size": 7.8}, "HSE06 against r²SCAN+rVV10": {"on_each_member's_sign": {"agree": 4, "disagree": 0}, "on_each_pair's_order": {"agree": 6, "disagree": 0}, "mean_difference": -2.5, "mean_absolute_difference_as_percent_of_the_mean_size": 0.7, "mean_absolute_difference_in_changes_between_members_as_percent_of_their_mean_size": 1.6}}}]}